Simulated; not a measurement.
{"formula": "ZnPuF6", "space_group": "Fm-3m", "property": "relaxed structure and formation energy", "method": {"name": "r²SCAN", "program": "dft", "known_error": "On compounds of Pa to Cm in our tests, with or without rVV10, it missed over 50 measured formation enthalpies by 0.07 to 0.08 eV per atom and 147 volumes by 2.2% on average."}, "notes": ["A learned potential took the relaxation's first steps, and DFT finished it. No distortion of lower symmetry was looked for, except any that an order of spins or orbitals brings, so the crystal may be unstable against one.", "The values with spin–orbit coupling rest on a further run, with no atom moved and the spins started along c. All the others leave it out. With Pa to Cm we haven't tested the coupling's effect on the formation energy against measurement, and it can differ much between functionals and between programs.", "The hull is built from a list of measured and predicted phases of these elements, in the same method. Most of those were relaxed by a learned potential and then loosely by DFT, which in a few left the potential's cell as it was.", "In our tests the cohesive energies of Th to Cm missed by up to 1 eV per atom.", "The density takes Pu's mass number as 244.", "The formation energy is relative to hcp Zn, distorted δ-Pu (not its usual form, antiferromagnetic in r²SCAN, unlike the real metal) and F₂ molecules.", "Our list of phases has no other structure of this formula, so none was compared.", "A partly filled 5f shell has several states in r²SCAN, and a calculation can end in one that is up to 0.1 eV per atom above the lowest, with another gap and another ranking of the magnetic orders.", "The moments on plutonium are the spins alone, without the orbital moment, which opposes the spin and is usually as large or larger. The real moments on plutonium, and their order, may be quite different, or they may vanish.", "Plutonium has no stable isotope, so this crystal is radioactive.", "Its gap is called direct or indirect in the zone of the magnetic cell, which is twice as large as the crystal's primitive cell and folds its bands. r²SCAN puts the filled 5f levels of plutonium too high and the empty ones too low, so the real gap may be much wider than r²SCAN's, as it was by 1.5 to 2 eV in our tests of three dioxides.", "r²SCAN can choose the wrong magnetic order, or give one to a crystal that really has none."], "caution": "Some of these results are doubtful; see the notes after them.", "values": {"formation_energy_eV_per_atom": -3.317, "energy_above_hull_meV_per_atom": 90, "cohesive_energy_eV_per_atom": 4.56, "band_gap_eV": 1.06, "gap_is_direct": true, "least_direct_gap_eV": 1.06, "density_g_per_cm3": 4.88, "volume_Å3_per_atom": 18.02, "magnetic_order": "antiferromagnetic", "kind_of_order_is_decided_in_this_method": true, "net_moment_μB_per_formula_unit": 0.0, "formation_energy_with_spin_orbit_eV_per_atom": -3.356, "band_gap_with_spin_orbit_eV": 1.27, "dimensions_of_bonding": 3, "is_polar": false, "nearest_neighbours_Å": {"Zn–F": 2.01, "Pu–F": 2.15}, "neighbours": {"Zn": "6 F at 2.01 Å [ZnF₆ octahedron]", "Pu": "6 F at 2.15 Å [PuF₆ octahedron]", "F": "1 Zn at 2.01 Å and 1 Pu at 2.15 Å"}, "lowest_mixture_of_other_formulas": [{"formula": "PuF4", "space_group": "C2/c", "share_of_atoms": 0.625, "formation_energy_eV_per_atom": -3.897, "structure_is_from": "the Materials Project"}, {"formula": "ZnF2", "space_group": "P4_2/mnm", "share_of_atoms": 0.375, "formation_energy_eV_per_atom": -2.591, "structure_is_from": "the Materials Project"}], "energy_above_that_mixture_meV_per_atom": 90}, "structure": {"cell": {"a": 8.323}, "sites": [["Zn", "4a", 0, 0, 0], ["Pu", "4b", 0.5, 0.5, 0.5], ["F", "24e", 0.2416, 0, 0]], "relaxed_in": "r²SCAN", "before_relaxation": {"source": "a calculated one from the Open Quantum Materials Database", "left_out_as_compressed": true, "compared_with": "the relaxed cell, which is over 3% larger"}}, "notes_on_the_results": {"notes": ["Through its 6 F, Zn shares corners with 6 Pu. Through its 6 F, Pu shares corners with 6 Zn.", "The relaxed crystal is itself among the listed phases, one from OQMD.", "In its magnetic order, a distortion strains the crystal by up to 1.0%, which is averaged out in the structure that is given."]}, "run_times": {"relaxation_and_ground_state": ["The learned potential PET-OMat, first guess at the structure, which DFT may not use (8 atoms): 13 s on 4 vCPUs (AMD EPYC).", "r²SCAN single point, 7 runs (spin-polarised): from 12 s (8 atoms, 4×4×4 k-mesh, light settings) to 40 s (16 atoms, 32 k-points, light settings) on 4 vCPUs (Intel Xeon), summing to 2.8 min.", "r²SCAN single point, 2 runs (16 atoms, spin-polarised): 56 s (256 k-points) and 56 s (196 k-points) on 16 vCPUs (Intel Xeon).", "r²SCAN relaxation, 2 runs (8 atoms, spin-polarised): 21 s (5×5×5 k-mesh, 2 steps) and 44 s (4×4×4 k-mesh, 5 steps) on 4 vCPUs (Intel Xeon).", "r²SCAN relaxation (16 atoms, 256 k-points, spin-polarised, 5 steps): 2.9 min on 16 vCPUs (Intel Xeon).", "r²SCAN single point with band energies, 2 runs (16 atoms, 256 k-points, spin-polarised): 53 s (bands at 31 k-points) and 61 s (bands at 40 k-points) on 16 vCPUs (Intel Xeon).", "r²SCAN single point with band energies (16 atoms, 25 k-points, bands at 11 k-points, spin-polarised): 85 s on 4 vCPUs (Intel Xeon).", "r²SCAN+SOC single point with band energies, 2 runs (16 atoms, 25 k-points): 4.2 min (bands at 11 k-points) and 9.4 min (with a search for the band edges over many further k-points) on 16 vCPUs (Intel Xeon).", "Together these used 5.7 vCPU-hours."]}}